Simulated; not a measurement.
{"title": "A matched pair for the selective deposition of HfO₂: HfCl₄, with Hacac as the inhibitor, on oxidised Co and on SiO₂", "precursor": "HfCl₄ [hafnium tetrachloride]", "inhibitor": "Hacac [acetylacetone (enol)]", "co-reactant": "H₂O [water]", "series": ["Selective deposition: HfCl₄ [hafnium tetrachloride], after Hacac [acetylacetone (enol)], on two surfaces. The first is each member in turn, and the second is amorphous SiO₂ with 4.1 OH per nm²", "Selective deposition: HfCl₄ [hafnium tetrachloride], after each inhibitor, on two surfaces. The first is wurtzite CoO(0001) with 5.7 bridging OH per nm² (a model of cobalt's native oxide), and the second is amorphous SiO₂ with 4.1 OH per nm²"], "method": "Plane-wave PAW DFT, on periodic slabs. Learned potentials quenched any glass and proposed the poses and paths, and r²SCAN+rVV10 refined the lowest, so it gives the structures, bond lengths and charges. The other functionals' energies are single points on those structures, with hybrids only where the slab has a gap. A lower pose or path may exist, and only a few sorts of first reaction were searched. On a layer those were up to three sorts at what is left of the surface, and one attack on the inhibitor.", "known_errors": "Such calculations failed our test of whether they predict a measured selectivity. A kinetic rule, which we fixed beforehand, turned their energies into a call of growth on one surface, on the other, or with no selectivity. It was right for 22 of 50 published cases (44%), where always saying “no selectivity” is right for 25. Of the 25 selective cases it got 6 and had 3 backwards, and it called 9 of the other 25 selective. Where all the functionals agreed it was right for 19 of 38. On 24 further cases it got 11, as does that same guess. This tests the slabs, the energies and that rule together, and says nothing of any one energy's accuracy. The simpler comparisons of rates that are given here weren't tested themselves, and neither they nor the methods' agreement should be read as a forecast of whether or where a film grows. Each surface is one small, ideal patch, which is taken to stay as it is. A rate is that of the most reactive site that was found, however scarce, so a face with few such sites can seem as reactive as one with many. Steps, grain boundaries, dirt, later reactions, the precursor's decomposition in the gas and the growth of nuclei are left out, so a ratio of first steps' rates isn't a film's selectivity. This method's transition states missed our check against measurements: r²SCAN+rVV10 put 18 of 19, mostly of small molecules on silicon and metals, lower against the gas than experiments do, and was off by 0.38 eV on average (76% of their mean size, or 3.7 decades in a rate at 250 °C), and rev-vdW-DF2 by 0.30 eV (59%). A second check judged r²SCAN+rVV10's mean errors by pass marks that we fixed beforehand. Its measurements are mostly of small molecules, and its desorptions mostly of weakly bound ones, near 200 K. The 55 free-energy barriers to desorption from metals were 22% off, mostly too high, which passes, but is no better than guessing one value for all (rev-vdW-DF2 was 30% off, mostly too low, and misses). Without Au and Ag r²SCAN+rVV10's error is 32%, which would miss. The 31 on bare oxides and graphite were 18% off, which passes (rev-vdW-DF2 was 29% off, and misses). The 20 prefactors of desorption were 1.5 decades off, mostly too high, which only just passes, but is no better than guessing one value for all. The 16 free-energy barriers to a first reaction on metals were 26% off, mostly too low, which misses (rev-vdW-DF2 was 26% off, mostly too low, and misses). The 14 free-energy barriers to a layer's decomposition on metals were 51% off, mostly too high, which misses, and is no better than guessing one value for all (rev-vdW-DF2 was 50% off, and misses). The worst was four times too high, in a perfect layer that left its fragments no free site, and 3 more layers gave no value. The 10 chances that a precursor reacts at a collision were 4.2 decades off, too high in 8, which misses, and is no better than guessing one value for all (rev-vdW-DF2 was 4.0 decades off, too high in 8, and misses). About half of those references are our estimates from the dose that saturates a face, whereas the calculation is for its best site. The 12 chances that H₂ or CH₄ reacts at a collision with a metal were 1.6 decades off, too high in 12, which passes (rev-vdW-DF2 was 1.0 decades off, too high in 10, and passes). The 43 full layers' densities were 27% off, which misses. On metals the outcome was right for 42 of 43 molecules that react on heating, and 18 of 27 that leave whole, which misses. Another 5 of its slowest cases hadn't ended. No rate was checked for a precursor of Mo, Ru or Hf, on a native oxide, or for any precursor on a layer. On the cobalt oxide, rev-vdW-DF2 and optB88-vdW nearly close the slab's gap (to 0.1 and 0.2 eV, against 0.9 in r²SCAN+rVV10 and 2.6 in HSE06-D3(BJ)), so their values there deserve less trust. For two layers' loss by heat they put the products 0.4 to 1.1 eV (18 to 36%) below r²SCAN+rVV10's, where HSE06-D3(BJ) put them 0.3 eV above. The SiO₂ slab isn't in its lowest form. The values here count from the slab as it was prepared, unless they say otherwise.", "definitions": "Energies are electronic ones, in eV, with no zero-point term. A binding energy, a top and a reaction energy count from the surface and the molecule apart, and are negative where they lie lower. A reaction's top is its highest saddle, or what stands in for one, and its products may lie higher still. Its barrier is that top above the whole molecule's bound state, as it's given. No barrier was searched between that state and the gas or a path's start, so the desorption barrier is taken as the binding's size. A reaction's values are those of the site where its path was followed, and its product may lie lower at another. A table of the fastest reaction's rates takes each method's own fastest at each temperature. But on a layer each reaction's way in from the gas was followed too, and gives the top where it's the harder step. A layer's loss counts from the intact layer, with any co-reactant apart. It's that of one of the better-held molecules, so a weaker one may go sooner, and the last ones later. A method that has no value for it is given r²SCAN+rVV10's in the fates. Those and the uptakes are a freshly dosed layer's, before any co-reactant. A star marks what is bound to the surface, and ·H a molecule or ligand that has taken up a hydrogen.", "rates": {"about": "Rates are by transition-state theory, from each named method's energies on r²SCAN+rVV10's structures, with a value for each temperature. The spread is the range of the methods' logarithms. rev-vdW-DF2 and optB88-vdW are close kin, so their agreement shows little. Gases are ideal, with their translation, rigid rotation, symmetry number and spin. Calculated vibrations are r²SCAN+rVV10's harmonic ones, of the whole molecule and of the surface's light atoms that it engages. A small imaginary one counts as real, and any under 50 cm⁻¹ is raised to that. Vibrations from the clean face are r²SCAN+rVV10's harmonic ones for the same sort of state without the inhibitor, so they leave out any entropy that crowding takes. Estimated vibrations come from a rule of ours, which turns a gas's rigid motions into soft vibrations and is fitted to calculated ones, so their prefactors are only typical ones. On 919 calculated states, most of them outside that fit, it misses the free energy's thermal part by 12% on average (about 13-fold in a rate at 280 °C), and by far more with bulky ligands, so it's shifted to match a like calculated state where there is one. Every site is taken to cover 0.2 nm², to match the calculated one, to ignore its neighbours and to trap each molecule that strikes it while it's empty. Desorption follows from that by detailed balance. “At once” marks a constant over kT/h, about 10¹³ s⁻¹, where this theory fails and no spread is given. A reaction's rate is how fast an unreacted site is converted for good, if that were its only reaction. A product can fall back until its by-product leaves, or until a further step uses it up, which is assumed to take a second. Only the time that a site spends unreacted is counted, so a rate can exceed that step's. A layer's group that leaves as a molecule counts as lost only once it's in the gas. The rate includes the wait for a molecule, so it can't exceed the collisions, and methods that all reach that limit may still differ on the barrier. Tunnelling, other conformers and a weakly bound molecule's free gliding are left out, so the spread isn't the whole error. These are single steps on an ideal face, and not rates of growth.", "celsius": [150, 250, 350], "pressures_Pa": {"precursor": 10, "inhibitor": 100, "co-reactant": 100}}, "surfaces": {"oxidised Co": {"is": "wurtzite CoO(0001) with 5.7 bridging OH per nm² (a model of cobalt's native oxide)", "note": "A real native oxide is disordered, has the metal beneath it, and is closer to Co(OH)₂ and rock-salt CoO, whose Co has six bonds. Wurtzite stands in for those because a rock-salt slab had several orbital states within about 0.1 eV, between which repeated runs differed. No Hubbard U is applied to Co.", "slab's_band_edges_from_the_vacuum_eV": {"r²SCAN+rVV10": {"highest_filled": -4.19, "lowest_empty": -3.25}, "HSE06-D3(BJ)": {"highest_filled": -5.26, "lowest_empty": -2.65}}}, "SiO₂": {"is": "amorphous SiO₂ with 4.1 OH per nm²", "note": "This is one patch of 1.5 nm² of one glass, whose sites differ from each other and from other patches'. It has strained small rings, and hollows about 5 Å deep.", "slab's_band_edges_from_the_vacuum_eV": {"r²SCAN+rVV10": {"highest_filled": -8.15, "lowest_empty": -1.93}, "HSE06-D3(BJ)": {"highest_filled": -9.09, "lowest_empty": -1.75}}}}, "precursor_on_the_clean_surfaces": {"SiO₂": {"whole_molecule": {"held_by": "2 bonds between its Hf and the face's O and 2 hydrogen bonds between its Cl and the face's H", "shortest_distances_Å": {"its Hf to the face's O": 2.32, "its Cl to the face's H": 2.36}, "its_most_stretched_bond": "Hf–Cl, by 6%", "bader_charge_of_the_bound_molecule_e": -0.04, "binding_energy_eV": {"r²SCAN+rVV10": -1.32, "rev-vdW-DF2": -1.03, "optB88-vdW": -1.28, "HSE06-D3(BJ)": -1.36, "ωB97M-V": -1.44, "spread": "0.41 eV (31%)"}, "vibrations": "calculated", "desorption": {"log10_prefactor_per_second_at_250_C": 17.4, "log10_rate_constant_per_second": {"r²SCAN+rVV10": [3.0, 5.7, 7.6], "rev-vdW-DF2": [6.4, 8.5, 9.9], "optB88-vdW": [3.5, 6.2, 8.0], "HSE06-D3(BJ)": [2.5, 5.4, 7.3], "ωB97M-V": [1.6, 4.6, 6.7], "spread": [4.8, 3.9]}}}, "fastest_reaction_by_r²SCAN+rVV10_at_250_C": {"equation": "O–H* + HfCl₄ → O–HfCl₃* + HCl", "sort": "exchange of its Cl with the face's O–H", "lengths_at_its_top_Å": {"O–H, parting": 1.39, "H–Cl, forming": 1.43, "Hf–O, forming": 2.1}, "reaction_energy_with_the_by_product_in_the_gas_eV": {"r²SCAN+rVV10": -0.56, "rev-vdW-DF2": -0.43, "optB88-vdW": -0.59, "HSE06-D3(BJ)": -0.66, "ωB97M-V": -0.67, "spread": "0.24 eV (43%)"}, "desorption_barrier_of_the_by_product_eV": {"r²SCAN+rVV10": 0.5, "rev-vdW-DF2": 0.4, "optB88-vdW": 0.49, "HSE06-D3(BJ)": 0.43, "ωB97M-V": 0.49, "spread": "0.10 eV (20%)"}, "vibrations": "calculated", "log10_prefactor_per_second_at_250_C": 12.5}}}, "inhibitor_on_the_clean_surfaces": {"oxidised Co": {"cell": "1.40 nm², 120 atoms before the gas, 1×1 k-points and 540 eV", "doubts": ["Some of these results are doubtful; see the notes after them."], "whole_molecule": {"held_by": "1 bond between its O and the face's Co and 1 hydrogen bond between its H and the face's O", "shortest_distances_Å": {"its O to the face's Co": 2.12, "its H to the face's O": 2.0}, "bader_charge_of_the_bound_molecule_e": -0.03, "binding_energy_eV": {"r²SCAN+rVV10": -0.89, "rev-vdW-DF2": -0.59, "optB88-vdW": -0.8, "HSE06-D3(BJ)": -0.72, "spread": "0.30 eV (34%)"}, "vibrations": "calculated", "desorption": {"log10_prefactor_per_second_at_250_C": 17.6, "log10_rate_constant_per_second": {"r²SCAN+rVV10": [8.4, 10.2, 11.3], "rev-vdW-DF2": [12.0, "at once", "at once"], "optB88-vdW": [9.5, 11.0, 12.1], "HSE06-D3(BJ)": [10.4, 11.8, 12.7], "spread": [3.6, null, null]}}}, "fastest_reaction_by_r²SCAN+rVV10_at_250_C": {"equation": "OH* + Hacac → acac* + H₂O", "sort": "condensation of its O–H with the face's O–H group", "lengths_at_its_top_Å": {"O–H, parting": 0.98, "H–O, forming": 2.16, "Co–O, forming": 2.6}, "desorption_barrier_of_the_by_product_eV": {"r²SCAN+rVV10": 0.96, "rev-vdW-DF2": 0.57, "optB88-vdW": 0.67, "HSE06-D3(BJ)": 0.95, "spread": "0.39 eV (41%)"}, "vibrations": "calculated", "log10_prefactor_per_second_at_250_C": 12.7}, "other_reactions": [{"equation": "Hacac → acac* + H*, by O–H scission", "doubts": ["Some of these results are doubtful; see the notes after them."], "notes_on_the_results": {"doubts": ["At 250 °C its product mostly falls back.", "One of its bonds parts where no saddle was located, so its saddle is that of another stage.", "Its saddle is very loose, or another motion's."]}}], "notes_on_the_results": {"doubts": ["One of its paths starts from a minimum at about -1.7 eV in r²SCAN+rVV10, which lies below the bound molecule but wasn't counted as whole. A molecule that settles there is held more firmly, and may face higher barriers, than is given."]}}, "SiO₂": {"whole_molecule": {"held_by": "1 hydrogen bond between its O and the face's H", "shortest_distances_Å": {"its O to the face's H": 1.67}, "bader_charge_of_the_bound_molecule_e": 0.05, "binding_energy_eV": {"r²SCAN+rVV10": -1.15, "rev-vdW-DF2": -1.07, "optB88-vdW": -1.32, "HSE06-D3(BJ)": -1.18, "ωB97M-V": -1.15, "spread": "0.25 eV (22%)"}, "vibrations": "calculated", "desorption": {"log10_prefactor_per_second_at_250_C": 18.1, "log10_rate_constant_per_second": {"r²SCAN+rVV10": [5.5, 7.9, 9.5], "rev-vdW-DF2": [6.5, 8.7, 10.2], "optB88-vdW": [3.5, 6.3, 8.2], "HSE06-D3(BJ)": [5.1, 7.6, 9.3], "ωB97M-V": [5.5, 7.9, 9.6], "spread": [3.0, 2.4, 2.0]}}}, "fastest_reaction_by_r²SCAN+rVV10_at_250_C": {"equation": "OH* + Hacac → acac* + H₂O", "doubts": ["Some of these results are doubtful; see the notes after them."], "sort": "condensation of its O–H with the face's O–H group", "lengths_at_its_top_Å": {"O–H, parting": 1.37, "Si–O, parting": 1.82, "H–O, forming": 1.07, "Si–O, forming": 1.77}, "desorption_barrier_of_the_by_product_eV": {"r²SCAN+rVV10": 0.53, "rev-vdW-DF2": 0.36, "optB88-vdW": 0.45, "HSE06-D3(BJ)": 0.33, "ωB97M-V": 0.49, "spread": "0.20 eV (38%)"}, "vibrations": "calculated", "log10_prefactor_per_second_at_250_C": 11.8, "notes_on_the_results": {"doubts": ["A stretch of its way has no located saddle, and a higher one may lie there."]}}, "other_reactions": [{"equation": "Hacac → acac* + H*, by O–H scission, opening one of the face's Si–O bonds", "notes_on_the_results": {"doubts": ["At 250 °C its product mostly falls back."]}}]}}, "inhibitor_layers": {"oxidised Co": {"form": "a layer of C₅H₇O₂ from Hacac, held by O–Co bonds, in place of some of the face's OH (Hacac + OH* → C₅H₇O₂* + H₂O)", "molecules_in_the_cell": 4, "molecules_per_nm2": 2.8, "height_Å": 3.5, "bonds_to_the_face": {"O–Co": {"for_each_molecule": 2.5, "mean_Å": 2.08}}, "hydrogen_bonds": {"the face's O–H to its O": {"for_each_molecule": 0.2, "mean_Å": 2.0}}, "share_of_the_face_hidden_from_above": 0.83, "widest_opening_from_above_Å": 2.5, "widest_opening_with_one_missing_Å": 4.8, "face's_protons_left_in_the_cell": {"O–H": 4}, "energy_of_adding_the_first_eV": {"r²SCAN+rVV10": -0.88, "rev-vdW-DF2": -0.65, "optB88-vdW": -0.84, "HSE06-D3(BJ)": -0.86, "spread": "0.23 eV (26%)"}, "loss_by_heat": {"equation": "C₅H₇O₂* + H* → Hacac", "note": "In r²SCAN+rVV10 its top is crossed far faster than this, and the rate is set by the escape of what leaves.", "reaction_energy_with_the_by_product_adsorbed_eV": {"r²SCAN+rVV10": 1.57, "rev-vdW-DF2": 0.92, "optB88-vdW": 1.06, "HSE06-D3(BJ)": 1.91, "spread": "0.99 eV (63%)"}, "reaction_energy_with_the_by_product_in_the_gas_eV": {"r²SCAN+rVV10": 2.94, "rev-vdW-DF2": 1.87, "optB88-vdW": 2.35, "HSE06-D3(BJ)": 3.19, "spread": "1.32 eV (45%)"}, "vibrations": "calculated", "log10_rate_per_molecule_per_second": {"r²SCAN+rVV10": [-15.6, -9.1, -4.7], "rev-vdW-DF2": [-3.5, -0.3, 1.8], "optB88-vdW": [-8.6, 0.0], "HSE06-D3(BJ)": [-18.7, -11.6, -6.8]}}, "loss_by_H₂O": {"equation": "C₅H₇O₂* + H₂O → Hacac + OH*", "doubts": ["Some of these results are doubtful; see the notes after them."], "reaction_energy_with_the_by_product_in_the_gas_eV": {"r²SCAN+rVV10": 1.19, "rev-vdW-DF2": 0.83, "optB88-vdW": 1.12, "HSE06-D3(BJ)": 1.11, "spread": "0.36 eV (30%)"}, "the_same_with_the_product_settled_to_a_lower_form_which_the_rates_do_not_use_eV": {"r²SCAN+rVV10": 1.05, "rev-vdW-DF2": 0.68, "optB88-vdW": 0.96, "HSE06-D3(BJ)": 0.95, "spread": "0.37 eV (35%)"}, "vibrations": "calculated", "notes_on_the_results": {"doubts": ["A stretch of its way has no located saddle, and a higher one may lie there.", "Its saddle is very loose, or another motion's.", "A path with a saddle 0.71 eV lower was passed over, for its poorer product or its other stages.", "This is of H₂O's binding. The face has rearranged under the bound molecule, in that 1 of its Co–O bonds parted. The binding includes that, and no barrier to it was searched for."]}}}, "SiO₂": {"doubts": ["Some of these results are doubtful; see the notes after them."], "molecules_in_the_cell": 1, "molecules_per_nm2": 0.7, "height_Å": 4.3, "bonds_to_the_face": {"O–Si": {"for_each_molecule": 2.0, "mean_Å": 1.82}}, "hydrogen_bonds": {"the face's O–H to its O": {"for_each_molecule": 1.0, "mean_Å": 1.97}}, "share_of_the_face_hidden_from_above": 0.24, "widest_opening_from_above_Å": 8.0, "face's_protons_left_in_the_cell": {"O–H": 7}, "energy_of_adding_the_first_eV": {"r²SCAN+rVV10": -1.19, "rev-vdW-DF2": -1.0, "optB88-vdW": -1.19, "HSE06-D3(BJ)": -1.16, "ωB97M-V": -1.25, "spread": "0.25 eV (21%)"}, "notes_on_the_results": {"doubts": ["By r²SCAN+rVV10 this form wouldn't be taken up in 100 s at 100 Pa and then stay for a second, between 100 and 300 °C, so the layer may not form.", "The layer that we call full hides 24% of the face, not counting the face's own groups, and has an opening 8.0 Å wide. One more molecule can be added, and only our criterion on its energy stops the layer there."]}}}, "precursor_on_a_full_layer": {"SiO₂": "It wasn't calculated, since this layer isn't shown to stay at any of these temperatures, by any of the methods."}, "precursor_on_a_layer_with_one_molecule_missing": {"SiO₂": "It wasn't calculated, since this layer isn't shown to stay at any of these temperatures, by any of the methods."}, "comparison": {"about": "These are calculated steps on ideal slabs, and no forecast of whether or where a film grows, even where the methods agree. A rule that we built on such steps called 22 of 50 published cases of selective deposition rightly (44%), where always saying “no selectivity” gets 25. What follows comes from the same states as the rates above. The precursor's uptake is how often an empty site gains it for at least a second. Where the bound molecule stays that long, every collision is assumed to count, less any that a calculated saddle before that state turns back. Otherwise it's the collisions times the chance of its likeliest reaction that leaves its central atom there. It has a range where a product can fall back or carry that atom off, or where the whole molecule, if it ignored its neighbours, would fill most sites but leaves within a second, as the further step that uses that state up takes a second or no time. Where r²SCAN+rVV10 has a by-product leave within that second, its calculated exit is the further step, and gives no range. By our own criterion the inhibitor stays where a lone molecule takes the layer's form within 100 s at 100 Pa, and then can't return to the gas within a second. A form that loses an H to a metal, or an acidic one to a bare metallic nitride's N or a metal's adsorbed O (whose hop to the metal is assumed), stays instead unless it's over 0.2 eV uphill in free energy, with that H adsorbed or gone as H₂ at 0.1 Pa, and always where we lack the H's energy. The layer is then taken to be complete, unless heat removes one of its molecules, or takes one over the top of a scission on a metal (other than a β hydrogen's), within a second, which may only thin it, and the precursor then has no rate. Nor has it where a form that wouldn't last crosses such a top, or loses one of two fragments other than H, sooner than it returns to the gas. Otherwise, where no form stays the surface is taken to be clean, though a few molecules may still break there, and where only another form does, whose layer wasn't calculated, the precursor has no rate. A layer is full by our own cut-off on what a further molecule gains, and a missing molecule's site is as it was before the inhibitor came. Further bonds, cross-links and reactions of a molecule's leftover ligands are left out, and only a few sorts of loss were searched. A form that has given off a by-product is assumed not to return, though on a hydroxylated oxide it might, by taking a neighbouring OH's proton.", "the_inhibitor's_fate": {"oxidised Co": {"r²SCAN+rVV10": ["stays", "stays", "stays"], "rev-vdW-DF2": ["stays", "stays", "thins or decomposes"], "optB88-vdW": ["stays", "stays", "stays"], "HSE06-D3(BJ)": ["stays", "stays", "stays"]}, "SiO₂": {"r²SCAN+rVV10": ["reacts too slowly to stay", "doesn't stay", "doesn't stay"], "rev-vdW-DF2": ["reacts too slowly to stay", "doesn't stay", "doesn't stay"], "optB88-vdW": ["reacts too slowly to stay", "doesn't stay", "doesn't stay"], "HSE06-D3(BJ)": ["reacts too slowly to stay", "doesn't stay", "doesn't stay"], "ωB97M-V": ["reacts too slowly to stay", "reacts too slowly to stay", "doesn't stay"]}}, "log10_of_the_precursor's_uptake_on_oxidised Co_over_that_on_SiO₂": {"without the inhibitor": {"r²SCAN+rVV10": [0.0, 0.0, 0.0], "rev-vdW-DF2": [0.1, 0.4, 1.0], "optB88-vdW": [0.0, 0.0, 0.1], "HSE06-D3(BJ)": [0.0, 0.0, 0.0], "spread": [0.1, 0.4, 1.0]}}, "at_250_C": {"the inhibitor": "By r²SCAN+rVV10, on oxidised Co the inhibitor stays, and on SiO₂ it doesn't stay. On SiO₂ the inhibitor would react in about 10^3.6 s, so a longer dose or a slightly lower barrier would leave some of it.", "without the inhibitor": "By r²SCAN+rVV10, on oxidised Co the precursor binds by 3.0 eV and stays, and is assumed to be taken up at every collision, which is an upper limit, as any barrier on its way in is left out. On oxidised Co the face has to rearrange to reach its bound state. On SiO₂ the precursor is taken up by reacting (O–H* + HfCl₄ → O–HfCl₃* + HCl), at about 10^4 s⁻¹. Its calculated uptake is within tenfold on the two by all 4 methods. It's over 1 s⁻¹ on both by all 4 methods."}}, "run_times": {"about": "Measured hours of all the calculations that this pair draws on, most of which other records share. A card is a GPU.", "programs": ["dft", "dft", "PET-MAD-S 1.6.0", "PET-OMat-S 1.0.0", "dft-python", "simple-dftd3 1.7"], "r²SCAN+rVV10": {"core_hours": 1283.35, "card_hours": 4.84}, "rev-vdW-DF2": {"core_hours": 62.58}, "optB88-vdW": {"core_hours": 81.66}, "HSE06-D3(BJ)": {"core_hours": 162.34, "card_hours": 0.66}, "ωB97M-V": {"core_hours": 0.59, "card_hours": 0.17}, "searches, and other runs": {"core_hours": 864.8, "card_hours": 0.4}}}